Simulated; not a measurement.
{"formula": "MgRh6SiAs3", "space_group": "P-6m2", "property": "electric field gradients and quadrupole couplings", "method": {"name": "r²SCAN", "program": "dft", "known_error": "In our tests on 74 crystals, 83 quadrupole couplings of various elements lay typically 10% from the measured ones, and within 25% four times in five, though small ones can be far off."}, "notes": ["The gradients are for atoms at rest. Vzz is the tensor's principal value of largest size. A coupling is the size of eQVzz/h, for the isotope's tabulated quadrupole moment Q (Stone, IAEA, INDC(NDS)-0833, 2021). A site's number counts its element's sites in the structure's order."], "caution": "Some of these results are doubtful; see the notes after them.", "values": {"sites": {"Mg": {"Vzz_1e21_V_per_m2": 0.02}, "Rh1": {"Vzz_1e21_V_per_m2": -4.44, "asymmetry": 0.46}, "Rh2": {"Vzz_1e21_V_per_m2": -3.45, "asymmetry": 0.66}, "Si": {"Vzz_1e21_V_per_m2": -0.57, "asymmetry": 0.0}, "As": {"Vzz_1e21_V_per_m2": -7.41, "asymmetry": 0.84, "Vzz_axis": "at right angles to c", "isotope": "75As", "quadrupole_coupling_size_MHz": 55.7, "highest_NQR_line_MHz": 30.9}}}, "structure": {"cell": {"a": 7.218, "c": 3.615}, "sites": [["Mg", "1a", 0, 0, 0], ["Rh", "3j", 0.5334, 0.4666, 0], ["Rh", "3k", 0.199, 0.801, 0.5], ["Si", "1c", "1/3", "2/3", 0], ["As", "3k", 0.8136, 0.1864, 0.5]], "relaxed_in": "r²SCAN", "starting_structure": "a calculated one, made by putting other elements into a structure from the Materials Project or the Crystallography Open Database and relaxing it with the learned potential PET-OMat"}, "ground_state": {"method": "r²SCAN", "program": "dft", "energy_above_hull_meV_per_atom": 0, "magnetic_order": "none"}, "notes_on_the_results": {"notes": ["By Löwdin's projections, As's p orbital along the axis of Vzz holds 1.21 electrons, and the two across it 1.19 each on average. These counts move charge from anions to cations, so they compare only between sites with like neighbours, and to about 0.03 electron. In our tests an imbalance of under 0.2 electron followed the gradient poorly.", "At Mg, Rh1, Rh2 and Si, a coarser mesh of k-points may change the gradient by up to a quarter, or by 0.04 × 10²¹ V/m² where it is small.", "At Mg the asymmetry comes out as 0.00, and 25Mg's coupling and highest NQR line as 0.094 and 0.028 MHz. Only Vzz is given as a value, and it shows only that the gradient is near zero, since in a metal so small a one may be mostly the k-mesh's noise.", "Where the asymmetry is near 1, Vzz's sign and axis say little."]}, "run_times": {"this_property": ["r²SCAN single point with electric field gradients (11 atoms, 1,458 k-points): 19 s on 16 vCPUs (AMD EPYC).", "r²SCAN single point with electric field gradients (11 atoms, 686 k-points): 29 s on 4 vCPUs (AMD EPYC).", "r²SCAN single point (11 atoms, 686 k-points): 33 s on 4 vCPUs (AMD EPYC).", "Together these used 9.2 vCPU-minutes."]}}